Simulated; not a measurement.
{"formula": "Li3HSe", "space_group": "Pm-3m", "property": "effective masses", "method": {"name": "r²SCAN without spin–orbit coupling or phonons, as the bare bands' conductivity masses, averaged over each edge's carriers at 300 K", "program": "Our DFT code and BoltzTraP2 26.3.1", "known_error": "In our tests against HSE06 with spin–orbit coupling, r²SCAN's mean masses were 8% off for the electrons of 12 semiconductors and 13% off for the holes of nine, which were mostly too light."}, "notes": ["The distance to the next band is the least at one k-point, among the states within 0.1 eV of the edge.", "The remaining notes are on the crystal's structure and ground state.", "The gap in r²SCAN is typically 20 to 30% too narrow, by our tests."], "structure": {"cell": {"a": 3.935}, "sites": [["Li", "3c", 0, 0.5, 0.5], ["H", "1b", 0.5, 0.5, 0.5], ["Se", "1a", 0, 0, 0]], "relaxed_in": "r²SCAN", "starting_structure": "a calculated one from the Alexandria database"}, "values": {"electron_mass_mₑ": 0.42, "electron_density_of_states_mass_mₑ": 0.86, "effective_density_of_conduction_states_at_300_K_per_cm3": 2e+19, "conduction_bottom_at": "X", "distance_to_the_next_conduction_band_eV": 0.75, "hole_mass_mₑ": 0.51, "hole_density_of_states_mass_mₑ": 1.7, "effective_density_of_valence_states_at_300_K_per_cm3": 5.8e+19, "valence_top_at": "M", "distance_to_the_next_valence_band_eV": 2.27}, "ground_state": {"method": "r²SCAN", "program": "our DFT code", "energy_above_hull_meV_per_atom": 34, "magnetic_order": "none"}, "repeats": [{"of": "a calculation of effective masses", "report": ["Carrier masses, on the structure that our DFT code relaxed, by BoltzTraP2 on VASP's bands in r²SCAN without spin–orbit coupling, whose gap is 4.20 eV. They are averaged over the carriers in all of a band edge's valleys at 300 K, with one relaxation time.", "Electrons, whose edge lies at X: 0.42 mₑ in all directions. Their density-of-states mass, with all bands and valleys, is 0.85 mₑ. At the edge's own wavevector, the next band lies 0.88 eV higher. Among the states within 0.1 eV of the edge, that vertical distance falls to about 0.78 eV.", "Holes, whose edge lies at M: 0.51 mₑ in all directions. Their density-of-states mass, with all bands and valleys, is 1.75 mₑ. At the edge's own wavevector, the next band lies 3.03 eV lower. Among the states within 0.1 eV of the edge, that vertical distance falls to about 2.27 eV.", "Each run chooses its own uniform k-mesh, which here has 864 points, so part of any difference from another run may be the mesh's."], "run_times": {"this_calculation": ["BoltzTraP2, band interpolation and Boltzmann transport (5 atoms, 2 bands, 693 irreducible k-points): 33 s on 4 vCPUs (Intel Xeon)."]}}], "run_times": {"this_property": ["Our DFT code, r²SCAN single point with band energies, 6 runs (5 atoms, 128 k-points): from 3 s (bands at 44 k-points) to 7 s (bands at 320 k-points) on 4 vCPUs (Intel Xeon), summing to 33 s.", "BoltzTraP2, band interpolation and Boltzmann transport (5 atoms, 2 bands, 693 irreducible k-points): 31 s on 4 vCPUs (Intel Xeon).", "Together these used 4.3 vCPU-minutes."]}}